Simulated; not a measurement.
{"series": "The antiphase boundary on (1 1 0) in zinc-blende SiC, by biaxial strain", "what_changes": "the biaxial strain", "about": "These values are gathered from the members' own records, and the series may have further members that aren't given here. A pair of members is compared in the methods that have both. The methods disagree on it if two put it in opposite orders, each by more than any stated margin, and it's otherwise too close to tell if one is within that margin. Signs are counted likewise. A percentage is null where the mean size is within the margin. Agreement between methods doesn't show that they're right.", "quantities": [{"quantity": "the fault's energy, in mJ/m²", "methods_and_checks": [{"for": ["−2% of biaxial strain", "+2% of biaxial strain"], "about": "r²SCAN relaxed a member in the DFT code, with plane waves and PAW, and any other functional is a single point on that structure, scaled to its own volume but for HSE06 and TASK. The strain lies in the fault's plane, and the crystal is free along the normal. Boundaries of this sort haven't been checked against measurements. The effect of strain or of carriers hasn't been checked against measurements."}, {"for": ["none"], "about": "r²SCAN relaxed a member in the DFT code, with plane waves and PAW, and any other functional is a single point on that structure, scaled to its own volume but for HSE06 and TASK. Boundaries of this sort haven't been checked against measurements."}], "members": [{"member": "−2% of biaxial strain", "r2SCAN": 2439.0, "HSE06": 2346.0, "PBEsol": 2159.0, "LDA": 2227.0}, {"member": "none", "r2SCAN": 2264.0, "HSE06": 2180.0, "PBEsol": 2008.0, "LDA": 2073.0}, {"member": "+2% of biaxial strain", "r2SCAN": 2090.0, "HSE06": 2013.0, "PBEsol": 1854.0, "LDA": 1914.0}], "agreement": {"margin": 2.0, "all methods": {"on_each_member's_sign": {"agree": 3, "disagree": 0}, "on_each_pair's_order": {"agree": 3, "disagree": 0}}, "HSE06 against r2SCAN": {"on_each_member's_sign": {"agree": 3, "disagree": 0}, "on_each_pair's_order": {"agree": 3, "disagree": 0}, "mean_difference": -84.7, "mean_absolute_difference_as_percent_of_the_mean_size": 3.7, "mean_absolute_difference_in_changes_between_members_as_percent_of_their_mean_size": 4.6}, "PBEsol against r2SCAN": {"on_each_member's_sign": {"agree": 3, "disagree": 0}, "on_each_pair's_order": {"agree": 3, "disagree": 0}, "mean_difference": -257.0, "mean_absolute_difference_as_percent_of_the_mean_size": 11.4, "mean_absolute_difference_in_changes_between_members_as_percent_of_their_mean_size": 12.6}, "LDA against r2SCAN": {"on_each_member's_sign": {"agree": 3, "disagree": 0}, "on_each_pair's_order": {"agree": 3, "disagree": 0}, "mean_difference": -193.0, "mean_absolute_difference_as_percent_of_the_mean_size": 8.5, "mean_absolute_difference_in_changes_between_members_as_percent_of_their_mean_size": 10.3}}}, {"quantity": "the narrowing of the gap in the repeated cell, in eV", "methods_and_checks": [{"for": ["−2% of biaxial strain", "+2% of biaxial strain"], "about": "Repeating the fault confines an edge that it doesn't bind, which lessens a narrowing or makes it negative. A lone fault has no such part. r²SCAN relaxed a member in the DFT code, with plane waves and PAW, and any other functional is a single point on that structure, scaled to its own volume but for HSE06 and TASK. Against 12 measured falls of an exciton's energy at stacking faults, HSE06's narrowing had a median error of 23% (0.03 eV). It was within 15% for six of seven faults in 4H-SiC and 78% too large for the (4,1) fault, and 31 to 52% too small in GaN, ZnO and GaAs. Other boundaries' levels weren't checked. Cells half as long again moved five narrowings by 0.02 eV (14%) on average, and more than doubled 3C-SiC's, which is polar. The effect of strain or of carriers hasn't been checked against measurements."}, {"for": ["none"], "about": "Repeating the fault confines an edge that it doesn't bind, which lessens a narrowing or makes it negative. A lone fault has no such part. r²SCAN relaxed a member in the DFT code, with plane waves and PAW, and any other functional is a single point on that structure, scaled to its own volume but for HSE06 and TASK. Against 12 measured falls of an exciton's energy at stacking faults, HSE06's narrowing had a median error of 23% (0.03 eV). It was within 15% for six of seven faults in 4H-SiC and 78% too large for the (4,1) fault, and 31 to 52% too small in GaN, ZnO and GaAs. Other boundaries' levels weren't checked. Cells half as long again moved five narrowings by 0.02 eV (14%) on average, and more than doubled 3C-SiC's, which is polar."}], "members": [{"member": "−2% of biaxial strain", "HSE06": 0.645, "r2SCAN": 0.639, "TASK": 0.753}, {"member": "none", "HSE06": 0.84, "r2SCAN": 0.839, "TASK": 0.968}, {"member": "+2% of biaxial strain", "HSE06": 0.762, "r2SCAN": 0.753, "TASK": 0.877}], "agreement": {"margin": 0.01, "all methods": {"on_each_member's_sign": {"agree": 3, "disagree": 0}, "on_each_pair's_order": {"agree": 3, "disagree": 0}}, "r2SCAN against HSE06": {"on_each_member's_sign": {"agree": 3, "disagree": 0}, "on_each_pair's_order": {"agree": 3, "disagree": 0}, "mean_difference": -0.00533, "mean_absolute_difference_as_percent_of_the_mean_size": 0.7, "mean_absolute_difference_in_changes_between_members_as_percent_of_their_mean_size": 4.1}, "TASK against HSE06": {"on_each_member's_sign": {"agree": 3, "disagree": 0}, "on_each_pair's_order": {"agree": 3, "disagree": 0}, "mean_difference": 0.117, "mean_absolute_difference_as_percent_of_the_mean_size": 15.6, "mean_absolute_difference_in_changes_between_members_as_percent_of_their_mean_size": 10.3}}}]}